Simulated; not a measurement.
{"formula": "CsF", "space_group": "Fm-3m", "property": "the elastic constants, and the bulk, shear and Young's moduli", "method": {"name": "small strains, starting from the crystal as relaxed in r²SCAN", "program": "VASP 6.6.1", "run_in": "r²SCAN", "as_run": ["VASP strained the relaxed crystal, in r²SCAN."], "in_general": "The cell is strained slightly along each independent direction, its atoms are relaxed, and the elastic constants are read from the stresses, in the ground state's own method and magnetic order. The moduli are Hill's means for a dense polycrystal at 0 K. They say how a perfect crystal gives at first, and nothing of when it yields or breaks. Our DFT code, VASP or ABINIT gives the forces and stresses, and our own scripts fit the constants to them. Outside our DFT code they also relax the atoms, and they correct VASP's stress for its cutoff."}, "notes": ["VASP strained the relaxed crystal, in r²SCAN."], "values": {"bulk_modulus_in_GPa": 26, "shear_modulus_in_GPa": 11, "Young's_modulus_in_GPa": 28}, "structure": {"cell": {"a": 6.013}, "sites": [["Cs", "4a", 0, 0, 0], ["F", "4b", 0.5, 0.5, 0.5]], "relaxed_in": "r²SCAN", "starting_structure": "a measured one from the Crystallography Open Database"}, "notes_on_the_results": {"notes": ["Elastic constants in GPa (atoms relaxed under strains of about 1%): C₁₁ = 51.2, C₁₂ = 13.4, C₄₄ = 7.2.", "A polycrystal, by Hill's mean: bulk modulus 26.0 GPa, shear modulus 10.7 GPa, Young's modulus 28.3 GPa, Poisson's ratio 0.32."]}, "run_times": {"this_calculation": ["The learned potential PET-OMat, finite-difference Hessian to precondition DFT's relaxation, 2 runs (2 atoms): 2 s each on 4 vCPUs (AMD EPYC).", "VASP, r²SCAN relaxation in a fixed cell for the elastic constants, 2 runs (2 atoms, 7×7×7 k-mesh, 1 step): 39 to 40 s each on 4 vCPUs (AMD EPYC).", "Together these used 5.5 vCPU-minutes."]}}